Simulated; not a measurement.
{"pair": "P–As", "atomic_numbers": [15, 33], "series": ["Short-range repulsion between P and another atom", "Short-range repulsion between As and another atom"], "about": "The energy of two neutral atoms as they're pushed together, over that of the separate atoms in the same method. It sets how an ion scatters and slows in plasma etching, sputtering and implantation. Each value is that of the lowest electronic state found with the nuclei at rest. A real collision can be too fast to stay in that state, and can eject electrons, and in a solid the neighbours change the last few eV.", "method": "All-electron calculations in PySCF, spin-unrestricted, with scalar relativity (spin-free X2C), Gaussian nuclei, density fitting and no spin–orbit coupling. The basis is Dyall's uncontracted all-electron triple-zeta one, to which we added even-tempered diffuse functions, and d and f functions in its gaps. It has no counterpoise correction. Of the functionals, r²SCAN is the main one, and only ωB97M-V has a term for dispersion.", "search": "At each distance r²SCAN searched the spins and the numbers of filled σ, π, δ and φ orbitals, in the like double-zeta basis, with real orbitals and the symmetry C2v. It moved one electron at a time, tried the neighbouring distances' configurations and orbitals, and tried opposite spins on the two atoms. The other methods ranked up to twelve of its configurations within 2 eV of its lowest, in that basis. Its own lowest few and each of theirs were then run in the triple-zeta basis, where each method gives its lowest. They all start from r²SCAN's orbitals, so they can miss a state that it puts higher or lacks, as where Hartree–Fock would part the two spins further, or slide into another of the same symmetry. No solution's stability was tested, so one may be a saddle point, and too high. For each free atom, up to eight within 2 eV were run in every method. A d-block atom was also run from every high-spin filling of its s and d orbitals, and of their hybrids. Under about 100 eV, Hartree–Fock then made a like search of its own for the pair, and gives the lower of its two results. MP2 and CCSD(T) weren't run on that search's states.", "correlated_methods": "CCSD(T) is unrestricted MP2 in the triple-zeta basis, plus the difference between CCSD(T) and MP2 in the double-zeta one, without its highest empty orbitals. For the pair it's the lowest over the configurations that are lowest in r²SCAN, ωB97M-V or MP2. A run with an amplitude over 0.6 has broken down, and isn't counted, for the pair or for an atom. CCSD(T) also needs the same Hartree–Fock determinant in both bases. So under 100 eV it isn't given where a jump in the difference between their MP2 correlation energies suggests otherwise, as at about 0.2% of points. MP2 and CCSD(T) correlate the outer 36 of the 48 electrons, and are given only at distances where a gap still lies between those and the rest. In MP2 tests of four heavy pairs that freeze shallow shells, that raised the repulsion by up to 4% at 20 to 110 eV, and by up to 16% at a few eV.", "formulas": "ZBL, Kr–C and Molière aren't calculations of this pair. They're the general screened Coulomb formulas that simulators of sputtering and implantation use, with the last two on Firsov's screening length, as in SDTrimSP's manual (Mutzke et al., report IPP 2019-02).", "numerical_checks": "A sample of 89 pairs was searched again, about twice as widely. Atoms with open d shells are the hardest to search, and there is one such atom in 39 of those pairs, and two in 14. Of the sample's 1845 distances, the second search was over 0.05 eV lower at 5 (at worst by 0.08 eV, for Mg–La at 2.2 Å, or 4% of its energy of 2.11 eV), and the first at 4 (at worst by 0.12 eV, for Br–Zr at 2 Å, or 7.1% of its energy of -1.67 eV). At 24 test geometries of 12 pairs, a much finer grid, exact integrals on the same density, and dropping fewer nearly dependent functions each moved r²SCAN's repulsion by at most 0.004 eV, and at most 0.7%.", "lab_check": "This sort of pair hasn't been checked against measurements, which we have only for pairs of noble gases. Pairs of noble gases missed our check against 26 curves of 14 pairs, which were fitted to the scattering of fast beams between 1954 and 1974, and mostly come from one review (Leonas, Sov. Phys. Usp. 15, 266 (1973)). At the middles of those curves, from 0.4 to 78 eV, r²SCAN's closest approach is off by a mean 5.4% (the mark was 5%, the signed mean is +3.7% and the worst 13%), CCSD(T)'s by 5.4% and the ZBL formula's by 9.7%. In its changes between pairs, of a mean 0.61 Å, r²SCAN is off by 21% (the mark was a third), with the right sign in 219 of the 222 over 0.1 Å.", "free_atoms_in_r²SCAN": {"P": {"spin": 3, "highest_filled_level_eV": -6.68}, "As": {"spin": 3, "highest_filled_level_eV": -6.31}}, "energies_eV": [{"distance_Å": 0.2, "r²SCAN": 9355.3, "LDA": 9336.9, "PBE0": 9351.7, "ωB97M-V": 9355.9, "Hartree–Fock": 9365.1, "MP2": 9358.4, "CCSD(T)": 9358.7, "ZBL": 9157.4, "Kr–C": 9212.3, "Molière": 8922.4}, {"distance_Å": 0.25, "r²SCAN": 5826.8, "LDA": 5811.6, "PBE0": 5824.8, "ωB97M-V": 5828.5, "Hartree–Fock": 5838.7, "MP2": 5830.6, "CCSD(T)": 5831.3, "ZBL": 5681.8, "Kr–C": 5782.4, "Molière": 5704.4}, {"distance_Å": 0.3, "r²SCAN": 3773.6, "LDA": 3760.9, "PBE0": 3771.7, "ωB97M-V": 3774.6, "Hartree–Fock": 3782.4, "MP2": 3775.7, "CCSD(T)": 3776.0, "ZBL": 3728.8, "Kr–C": 3839.7, "Molière": 3892.7}, {"distance_Å": 0.35, "r²SCAN": 2552.5, "LDA": 2542.0, "PBE0": 2550.9, "ωB97M-V": 2553.4, "Hartree–Fock": 2558.9, "MP2": 2553.6, "CCSD(T)": 2553.8, "ZBL": 2550.9, "Kr–C": 2653.1, "Molière": 2781.2}, {"distance_Å": 0.4, "r²SCAN": 1802.0, "LDA": 1792.9, "PBE0": 1800.6, "ωB97M-V": 1802.8, "Hartree–Fock": 1807.6, "MP2": 1802.9, "CCSD(T)": 1803.0, "ZBL": 1802.8, "Kr–C": 1889.0, "Molière": 2053.6}, {"distance_Å": 0.45, "r²SCAN": 1321.5, "LDA": 1313.3, "PBE0": 1320.4, "ωB97M-V": 1322.2, "Hartree–Fock": 1327.4, "MP2": 1322.5, "CCSD(T)": 1322.7, "ZBL": 1307.9, "Kr–C": 1377.5, "Molière": 1553.6}, {"distance_Å": 0.5, "r²SCAN": 992.8, "LDA": 985.3, "PBE0": 992.2, "ωB97M-V": 993.7, "Hartree–Fock": 1000.0, "MP2": 994.1, "CCSD(T)": 994.7, "ZBL": 969.5, "Kr–C": 1024.4, "Molière": 1196.7}, {"distance_Å": 0.6, "r²SCAN": 557.6, "LDA": 552.3, "PBE0": 557.4, "ωB97M-V": 558.2, "Hartree–Fock": 562.6, "MP2": 557.9, "CCSD(T)": 558.4, "ZBL": 560.7, "Kr–C": 594.3, "Molière": 737.8}, {"distance_Å": 0.7, "r²SCAN": 318.9, "LDA": 314.8, "PBE0": 318.8, "ωB97M-V": 319.0, "Hartree–Fock": 322.6, "MP2": 318.6, "CCSD(T)": 318.9, "ZBL": 341.5, "Kr–C": 362.4, "Molière": 471.1}, {"distance_Å": 0.8, "r²SCAN": 193.4, "LDA": 190.0, "PBE0": 193.4, "ωB97M-V": 193.5, "Hartree–Fock": 196.9, "MP2": 193.1, "CCSD(T)": 193.4, "ZBL": 216.2, "Kr–C": 229.7, "Molière": 307.9}, {"distance_Å": 0.9, "r²SCAN": 123.3, "LDA": 120.5, "PBE0": 123.4, "ωB97M-V": 123.3, "Hartree–Fock": 126.8, "MP2": 123.2, "CCSD(T)": 123.5, "ZBL": 141.0, "Kr–C": 150.0, "Molière": 204.7}, {"distance_Å": 1.0, "r²SCAN": 80.73, "LDA": 78.2, "PBE0": 80.83, "ωB97M-V": 80.66, "Hartree–Fock": 84.24, "MP2": 80.68, "CCSD(T)": 81.02, "ZBL": 94.18, "Kr–C": 100.2, "Molière": 137.9}, {"distance_Å": 1.1, "r²SCAN": 52.67, "LDA": 50.35, "PBE0": 52.73, "ωB97M-V": 52.5, "Hartree–Fock": 56.16, "MP2": 52.64, "CCSD(T)": 53.0, "ZBL": 64.18, "Kr–C": 68.2, "Molière": 93.81}, {"distance_Å": 1.2, "r²SCAN": 33.26, "LDA": 31.11, "PBE0": 33.29, "ωB97M-V": 33.01, "Hartree–Fock": 36.67, "MP2": 33.23, "CCSD(T)": 33.58, "ZBL": 44.52, "Kr–C": 47.08, "Molière": 64.36}, {"distance_Å": 1.3, "r²SCAN": 19.72, "LDA": 17.73, "PBE0": 19.73, "ωB97M-V": 19.42, "Hartree–Fock": 22.99, "MP2": 19.69, "CCSD(T)": 20.02, "ZBL": 31.37, "Kr–C": 32.86, "Molière": 44.47}, {"distance_Å": 1.4, "r²SCAN": 10.42, "LDA": 8.608, "PBE0": 10.44, "ωB97M-V": 10.12, "Hartree–Fock": 13.58, "MP2": 10.42, "CCSD(T)": 10.71, "ZBL": 22.42, "Kr–C": 23.15, "Molière": 30.91}, {"distance_Å": 1.5, "r²SCAN": 4.228, "LDA": 2.561, "PBE0": 4.254, "ωB97M-V": 3.948, "Hartree–Fock": 7.305, "MP2": 4.273, "CCSD(T)": 4.514, "ZBL": 16.23, "Kr–C": 16.43, "Molière": 21.6}, {"distance_Å": 1.6, "r²SCAN": 0.254, "LDA": -1.303, "PBE0": 0.292, "ωB97M-V": 0.008, "Hartree–Fock": 3.299, "MP2": 0.336, "CCSD(T)": 0.534, "ZBL": 11.9, "Kr–C": 11.73, "Molière": 15.16}, {"distance_Å": 1.8, "r²SCAN": -3.515, "LDA": -4.954, "PBE0": -3.449, "ωB97M-V": -3.66, "Hartree–Fock": -0.395, "MP2": -3.408, "CCSD(T)": -3.267, "ZBL": 6.609, "Kr–C": 6.068, "Molière": 7.55}, {"distance_Å": 2.0, "r²SCAN": -4.287, "LDA": -5.7, "PBE0": -4.181, "ωB97M-V": -4.29, "Hartree–Fock": -1.289, "MP2": -4.246, "CCSD(T)": -4.105, "ZBL": 3.814, "Kr–C": 3.185, "Molière": 3.807}], "closest_approach": {"about": "The turning point of a head-on collision with that energy in the centre-of-mass frame, by interpolating each method's energies.", "values": [{"energy_eV": 1, "distance_Å": {"r²SCAN": 1.576, "LDA": 1.535, "PBE0": 1.577, "ωB97M-V": 1.569, "Hartree–Fock": 1.692, "MP2": 1.579, "CCSD(T)": 1.585, "ZBL": 2.539, "Kr–C": 2.368, "Molière": 2.399}, "formulas'_errors_in_%_of_r²SCAN's_distance": {"ZBL": 61.0, "Kr–C": 50.2, "Molière": 52.2}, "of_the_methods_but_Hartree–Fock": {"spread_in_%_of_r²SCAN's_distance": 3.2, "against_ZBL": "all stop the atoms closer together"}}, {"energy_eV": 3, "distance_Å": {"r²SCAN": 1.526, "LDA": 1.491, "PBE0": 1.527, "ωB97M-V": 1.52, "Hartree–Fock": 1.61, "MP2": 1.527, "CCSD(T)": 1.533, "ZBL": 2.091, "Kr–C": 2.019, "Molière": 2.07}, "formulas'_errors_in_%_of_r²SCAN's_distance": {"ZBL": 37.0, "Kr–C": 32.3, "Molière": 35.7}, "of_the_methods_but_Hartree–Fock": {"spread_in_%_of_r²SCAN's_distance": 2.7, "against_ZBL": "all stop the atoms closer together"}}, {"energy_eV": 10, "distance_Å": {"r²SCAN": 1.406, "LDA": 1.382, "PBE0": 1.406, "ωB97M-V": 1.402, "Hartree–Fock": 1.452, "MP2": 1.406, "CCSD(T)": 1.41, "ZBL": 1.658, "Kr–C": 1.648, "Molière": 1.719}, "formulas'_errors_in_%_of_r²SCAN's_distance": {"ZBL": 17.9, "Kr–C": 17.2, "Molière": 22.3}, "of_the_methods_but_Hartree–Fock": {"spread_in_%_of_r²SCAN's_distance": 2.0, "against_ZBL": "all stop the atoms closer together"}}, {"energy_eV": 30, "distance_Å": {"r²SCAN": 1.221, "LDA": 1.207, "PBE0": 1.221, "ωB97M-V": 1.219, "Hartree–Fock": 1.244, "MP2": 1.221, "CCSD(T)": 1.223, "ZBL": 1.313, "Kr–C": 1.326, "Molière": 1.408}, "formulas'_errors_in_%_of_r²SCAN's_distance": {"ZBL": 7.5, "Kr–C": 8.6, "Molière": 15.3}, "of_the_methods_but_Hartree–Fock": {"spread_in_%_of_r²SCAN's_distance": 1.3, "against_ZBL": "all stop the atoms closer together"}}, {"energy_eV": 100, "distance_Å": {"r²SCAN": 0.949, "LDA": 0.943, "PBE0": 0.949, "ωB97M-V": 0.949, "Hartree–Fock": 0.958, "MP2": 0.949, "CCSD(T)": 0.95, "ZBL": 0.985, "Kr–C": 1.001, "Molière": 1.083}, "formulas'_errors_in_%_of_r²SCAN's_distance": {"ZBL": 3.8, "Kr–C": 5.4, "Molière": 14.1}, "of_the_methods_but_Hartree–Fock": {"spread_in_%_of_r²SCAN's_distance": 0.7, "against_ZBL": "all stop the atoms closer together"}}, {"energy_eV": 300, "distance_Å": {"r²SCAN": 0.712, "LDA": 0.709, "PBE0": 0.712, "ωB97M-V": 0.712, "Hartree–Fock": 0.714, "MP2": 0.711, "CCSD(T)": 0.712, "ZBL": 0.728, "Kr–C": 0.741, "Molière": 0.806}, "formulas'_errors_in_%_of_r²SCAN's_distance": {"ZBL": 2.2, "Kr–C": 4.1, "Molière": 13.3}, "of_the_methods_but_Hartree–Fock": {"spread_in_%_of_r²SCAN's_distance": 0.4, "against_ZBL": "all stop the atoms closer together"}}, {"energy_eV": 1000, "distance_Å": {"r²SCAN": 0.4988, "LDA": 0.4975, "PBE0": 0.4986, "ωB97M-V": 0.4989, "Hartree–Fock": 0.5, "MP2": 0.499, "CCSD(T)": 0.4991, "ZBL": 0.4947, "Kr–C": 0.504, "Molière": 0.536}, "formulas'_errors_in_%_of_r²SCAN's_distance": {"ZBL": -0.8, "Kr–C": 1.1, "Molière": 7.5}, "of_the_methods_but_Hartree–Fock": {"spread_in_%_of_r²SCAN's_distance": 0.3, "against_ZBL": "all stop the atoms farther apart"}}, {"energy_eV": 3000, "distance_Å": {"r²SCAN": 0.3287, "LDA": 0.3282, "PBE0": 0.3286, "ωB97M-V": 0.3287, "Hartree–Fock": 0.329, "MP2": 0.3287, "CCSD(T)": 0.3287, "ZBL": 0.3281, "Kr–C": 0.3329, "Molière": 0.3382}, "formulas'_errors_in_%_of_r²SCAN's_distance": {"ZBL": -0.2, "Kr–C": 1.3, "Molière": 2.9}, "of_the_methods_but_Hartree–Fock": {"spread_in_%_of_r²SCAN's_distance": 0.2, "against_ZBL": "all stop the atoms farther apart"}}]}, "momentum_transfer_cross_section": {"about": "The classical scattering integral of 1 − cos θ over the impact area, at that energy in the centre-of-mass frame, by our own quadrature. A calculated curve counts only where it's positive, so the pair's attraction is left out. The nuclear stopping is the energy that the moving atom loses to one at rest, integrated over the impact area, and so is that area times half its loss in a head-on collision. It's for the elements' mean masses, and leaves out electronic stopping.", "values": [{"energy_eV": 100, "area_Å²": {"r²SCAN": 3.42, "LDA": 3.36, "PBE0": 3.42, "ωB97M-V": 3.41, "Hartree–Fock": 3.49, "MP2": 3.41, "CCSD(T)": 3.42, "ZBL": 3.65, "Kr–C": 3.76, "Molière": 4.36}, "formulas'_errors_in_%_of_r²SCAN's_area": {"ZBL": 6.7, "Kr–C": 10.2, "Molière": 27.6}, "nuclear_stopping": {"P on As": {"energy_in_the_laboratory_eV": 141, "eV_Å²": {"r²SCAN": 200.0, "ZBL": 213.0}}, "As on P": {"energy_in_the_laboratory_eV": 342, "eV_Å²": {"r²SCAN": 483.0, "ZBL": 516.0}}}}, {"energy_eV": 300, "area_Å²": {"r²SCAN": 1.97, "LDA": 1.95, "PBE0": 1.97, "ωB97M-V": 1.97, "Hartree–Fock": 1.98, "MP2": 1.96, "CCSD(T)": 1.97, "ZBL": 2.06, "Kr–C": 2.14, "Molière": 2.53}, "formulas'_errors_in_%_of_r²SCAN's_area": {"ZBL": 4.8, "Kr–C": 8.7, "Molière": 28.8}, "nuclear_stopping": {"P on As": {"energy_in_the_laboratory_eV": 424, "eV_Å²": {"r²SCAN": 345.0, "ZBL": 362.0}}, "As on P": {"energy_in_the_laboratory_eV": 1026, "eV_Å²": {"r²SCAN": 835.0, "ZBL": 875.0}}}}, {"energy_eV": 1000, "area_Å²": {"r²SCAN": 1.0, "LDA": 0.995, "PBE0": 1.0, "ωB97M-V": 1.0, "Hartree–Fock": 1.0, "MP2": 1.0, "CCSD(T)": 1.0, "ZBL": 0.999, "Kr–C": 1.04, "Molière": 1.21}, "formulas'_errors_in_%_of_r²SCAN's_area": {"ZBL": -0.1, "Kr–C": 3.8, "Molière": 20.8}, "nuclear_stopping": {"P on As": {"energy_in_the_laboratory_eV": 1413, "eV_Å²": {"r²SCAN": 585.0, "ZBL": 584.0}}, "As on P": {"energy_in_the_laboratory_eV": 3419, "eV_Å²": {"r²SCAN": 1420.0, "ZBL": 1410.0}}}}, {"energy_eV": 3000, "area_Å²": {"r²SCAN": 0.467, "LDA": 0.466, "PBE0": 0.467, "ωB97M-V": 0.468, "Hartree–Fock": 0.468, "MP2": 0.468, "CCSD(T)": 0.468, "ZBL": 0.464, "Kr–C": 0.481, "Molière": 0.521}, "formulas'_errors_in_%_of_r²SCAN's_area": {"ZBL": -0.7, "Kr–C": 2.9, "Molière": 11.6}, "nuclear_stopping": {"P on As": {"energy_in_the_laboratory_eV": 4240, "eV_Å²": {"r²SCAN": 820.0, "ZBL": 815.0}}, "As on P": {"energy_in_the_laboratory_eV": 10257, "eV_Å²": {"r²SCAN": 1980.0, "ZBL": 1970.0}}}}]}, "electronic_states": {"about": "In r²SCAN. The screening is the energy as a share of the bare nuclei's repulsion. The spin is the excess of electrons with one spin over those with the other, or 2S. Where S² is well over S(S + 1), the determinant mixes several spin states, and its spin needn't be the true ground state's. Other methods' spins are given where their lowest configuration's differs. A dipole is positive if the second atom's end is. The next configuration's energy is over the lowest's, and is given only where one that was run lies within 1 eV. It has to differ in its numbers of σ, π, δ or φ electrons, or of doubly filled orbitals.", "values": [{"distance_Å": 0.2, "screening": 0.263, "electrons": "21 σ, 20 π, 7 δ", "spin": 2, "S²": 2.0, "highest_filled_level_eV": -4.01, "dipole_D": -0.09, "starts_tried": 17}, {"distance_Å": 0.25, "screening": 0.204, "electrons": "21 σ, 22 π, 5 δ", "spin": 4, "S²": 6.01, "highest_filled_level_eV": -3.71, "dipole_D": -0.47, "starts_tried": 18}, {"distance_Å": 0.3, "screening": 0.159, "electrons": "21 σ, 23 π, 4 δ", "spin": 2, "S²": 2.01, "highest_filled_level_eV": -3.74, "dipole_D": -2.16, "next_configuration_eV": 0.56, "starts_tried": 20}, {"distance_Å": 0.35, "screening": 0.125, "electrons": "22 σ, 22 π, 4 δ", "spin": 2, "S²": 2.01, "highest_filled_level_eV": -3.41, "dipole_D": -1.11, "next_configuration_eV": 0.13, "starts_tried": 24}, {"distance_Å": 0.4, "screening": 0.101, "electrons": "22 σ, 22 π, 4 δ", "spin": 2, "S²": 2.01, "highest_filled_level_eV": -4.1, "dipole_D": -1.85, "starts_tried": 19}, {"distance_Å": 0.45, "screening": 0.0834, "electrons": "22 σ, 22 π, 4 δ", "spin": 2, "S²": 2.01, "highest_filled_level_eV": -3.21, "dipole_D": -2.13, "starts_tried": 16}, {"distance_Å": 0.5, "screening": 0.0696, "electrons": "22 σ, 22 π, 4 δ", "spin": 2, "S²": 2.0, "highest_filled_level_eV": -2.52, "dipole_D": -2.57, "next_configuration_eV": 0.74, "starts_tried": 16}, {"distance_Å": 0.6, "screening": 0.0469, "electrons": "23 σ, 21 π, 4 δ", "spin": 2, "S²": 2.0, "highest_filled_level_eV": -2.47, "dipole_D": 0.1, "next_configuration_eV": 0.07, "starts_tried": 19}, {"distance_Å": 0.7, "screening": 0.0313, "electrons": "24 σ, 20 π, 4 δ", "spin": 0, "S²": 0.0, "highest_filled_level_eV": -2.93, "dipole_D": 1.32, "next_configuration_eV": 0.81, "starts_tried": 14}, {"distance_Å": 0.8, "screening": 0.0217, "electrons": "24 σ, 20 π, 4 δ", "spin": 0, "S²": 0.0, "highest_filled_level_eV": -3.37, "dipole_D": 1.12, "starts_tried": 13}, {"distance_Å": 0.9, "screening": 0.0156, "electrons": "24 σ, 20 π, 4 δ", "spin": 0, "S²": 0.0, "highest_filled_level_eV": -3.7, "dipole_D": 0.78, "starts_tried": 7}, {"distance_Å": 1.0, "screening": 0.0113, "electrons": "24 σ, 20 π, 4 δ", "spin": 0, "S²": 0.0, "highest_filled_level_eV": -4.08, "dipole_D": 0.44, "starts_tried": 7}, {"distance_Å": 1.1, "screening": 0.00813, "electrons": "24 σ, 20 π, 4 δ", "spin": 0, "S²": 0.0, "highest_filled_level_eV": -4.57, "dipole_D": 0.16, "starts_tried": 7}, {"distance_Å": 1.2, "screening": 0.0056, "electrons": "24 σ, 20 π, 4 δ", "spin": 0, "S²": 0.0, "highest_filled_level_eV": -5.13, "dipole_D": -0.01, "starts_tried": 9}, {"distance_Å": 1.3, "screening": 0.0036, "electrons": "24 σ, 20 π, 4 δ", "spin": 0, "S²": 0.0, "highest_filled_level_eV": -5.67, "dipole_D": -0.05, "starts_tried": 6}, {"distance_Å": 1.4, "screening": 0.00205, "electrons": "24 σ, 20 π, 4 δ", "spin": 0, "S²": 0.0, "highest_filled_level_eV": -6.12, "dipole_D": -0.01, "starts_tried": 6}, {"distance_Å": 1.5, "screening": 0.00089, "electrons": "24 σ, 20 π, 4 δ", "spin": 0, "S²": 0.0, "highest_filled_level_eV": -6.48, "dipole_D": 0.08, "starts_tried": 6}, {"distance_Å": 1.6, "screening": 5.71e-05, "electrons": "24 σ, 20 π, 4 δ", "spin": 0, "S²": 0.0, "highest_filled_level_eV": -6.74, "dipole_D": 0.17, "starts_tried": 6}, {"distance_Å": 1.8, "screening": -0.000888, "electrons": "24 σ, 20 π, 4 δ", "spin": 0, "S²": 0.0, "highest_filled_level_eV": -7.09, "dipole_D": 0.35, "starts_tried": 6}, {"distance_Å": 2.0, "screening": -0.0012, "electrons": "24 σ, 20 π, 4 δ", "spin": 0, "S²": 0.0, "highest_filled_level_eV": -7.06, "dipole_D": 0.47, "starts_tried": 16}]}, "convergence_with_the_basis": [{"distance_Å": 0.35, "r²SCAN_eV": {"double_zeta": 2579.9, "triple_zeta": 2552.5, "quadruple_zeta": 2550.1}, "triple_over_quadruple_in_%": 0.1}, {"distance_Å": 0.7, "r²SCAN_eV": {"double_zeta": 321.2, "triple_zeta": 318.9, "quadruple_zeta": 318.6}, "triple_over_quadruple_in_%": 0.1}, {"distance_Å": 1.2, "r²SCAN_eV": {"double_zeta": 33.54, "triple_zeta": 33.26, "quadruple_zeta": 33.19}, "triple_over_quadruple_in_%": 0.2}, {"distance_Å": 1.5, "r²SCAN_eV": {"double_zeta": 4.347, "triple_zeta": 4.228, "quadruple_zeta": 4.205}, "triple_over_quadruple_in_%": 0.5}], "against_VASP": {"about": "How close VASP's PAW files can come. These are other runs than those above: r²SCAN without spin and with Fermi smearing of 0.3 eV, for the pair and its atoms, so that both codes treat spin and occupations alike. The values are free energies. VASP had its PBE-made files, a cubic box of 11 Å and the stated cutoff. Its error is against PySCF with all electrons, and includes those of its frozen cores, its overlapping spheres, its cutoff and its box, and that of PySCF's basis. The box's reached 3.5% in tests with Cs, at 3 eV. VASP's error is given as a percentage only where the all-electron repulsion is over 3 eV. A null is a run that didn't converge or finish, as VASP's may not where its spheres overlap far.", "values": [{"distance_Å": 0.8, "all_electrons_eV": 191.1, "VASP_eV": {"P and As at 400 eV": 165.8, "P and As_d at 400 eV": 185.2, "P_h and As_sv_GW at 900 eV": 133.4}, "error_in_%": {"P and As at 400 eV": -13.2, "P and As_d at 400 eV": -3.1, "P_h and As_sv_GW at 900 eV": -30.2}}, {"distance_Å": 0.9, "all_electrons_eV": 121.1, "VASP_eV": {"P and As at 400 eV": 119.6, "P and As_d at 400 eV": 123.8, "P_h and As_sv_GW at 900 eV": 97.16}, "error_in_%": {"P and As at 400 eV": -1.2, "P and As_d at 400 eV": 2.3, "P_h and As_sv_GW at 900 eV": -19.7}}, {"distance_Å": 1.0, "all_electrons_eV": 78.47, "VASP_eV": {"P and As at 400 eV": 83.74, "P and As_d at 400 eV": 82.77, "P_h and As_sv_GW at 900 eV": 70.68}, "error_in_%": {"P and As at 400 eV": 6.7, "P and As_d at 400 eV": 5.5, "P_h and As_sv_GW at 900 eV": -9.9}}, {"distance_Å": 1.1, "all_electrons_eV": 50.41, "VASP_eV": {"P and As at 400 eV": 55.71, "P and As_d at 400 eV": 54.03, "P_h and As_sv_GW at 900 eV": 48.72}, "error_in_%": {"P and As at 400 eV": 10.5, "P and As_d at 400 eV": 7.2, "P_h and As_sv_GW at 900 eV": -3.4}}, {"distance_Å": 1.2, "all_electrons_eV": 31.0, "VASP_eV": {"P and As at 400 eV": 34.38, "P and As_d at 400 eV": 33.44, "P_h and As_sv_GW at 900 eV": 30.86}, "error_in_%": {"P and As at 400 eV": 10.9, "P and As_d at 400 eV": 7.9, "P_h and As_sv_GW at 900 eV": -0.4}}, {"distance_Å": 1.3, "all_electrons_eV": 17.46, "VASP_eV": {"P and As at 400 eV": 19.12, "P and As_d at 400 eV": 18.84, "P_h and As_sv_GW at 900 eV": 17.46}, "error_in_%": {"P and As at 400 eV": 9.6, "P and As_d at 400 eV": 7.9, "P_h and As_sv_GW at 900 eV": 0.0}}, {"distance_Å": 1.4, "all_electrons_eV": 8.161, "VASP_eV": {"P and As at 400 eV": 8.836, "P and As_d at 400 eV": 8.818, "P_h and As_sv_GW at 900 eV": 8.121}, "error_in_%": {"P and As at 400 eV": 8.3, "P and As_d at 400 eV": 8.1, "P_h and As_sv_GW at 900 eV": -0.5}}, {"distance_Å": 1.5, "all_electrons_eV": 1.968, "VASP_eV": {"P and As at 400 eV": 2.198, "P and As_d at 400 eV": 2.203, "P_h and As_sv_GW at 900 eV": 1.931}}, {"distance_Å": 1.6, "all_electrons_eV": -2.005, "VASP_eV": {"P and As at 400 eV": -1.944, "P and As_d at 400 eV": -1.971, "P_h and As_sv_GW at 900 eV": -2.026}}, {"distance_Å": 1.8, "all_electrons_eV": -5.775, "VASP_eV": {"P and As at 400 eV": -5.794, "P and As_d at 400 eV": -5.812, "P_h and As_sv_GW at 900 eV": -5.782}}, {"distance_Å": 2.0, "all_electrons_eV": -6.551, "VASP_eV": {"P and As at 400 eV": -6.574, "P and As_d at 400 eV": -6.564, "P_h and As_sv_GW at 900 eV": -6.554}}]}, "run_times": ["a free atom's levels in PySCF, in r²SCAN and then Hartree–Fock, to choose its frozen core, 2 runs (1 atoms): 3 s each on 16 vCPUs (AMD EPYC, Intel Xeon).", "all-electron runs of a free atom in PySCF: a search of its configurations in r²SCAN, and then LDA, PBE0, ωB97M-V, Hartree–Fock, MP2 and CCSD(T), 2 runs (1 atoms): 10 to 35 s each on 16 vCPUs (AMD EPYC).", "all-electron runs of the pair at each distance in PySCF: a search of its configurations in r²SCAN, and then LDA, PBE0, ωB97M-V, Hartree–Fock, MP2 and CCSD(T) (2 atoms): 3,081 s on 32 vCPUs (AMD EPYC).", "a search of the pair's configurations, in all-electron Hartree–Fock in PySCF (2 atoms): 127 s on 16 vCPUs (AMD EPYC).", "all-electron r²SCAN single points without spin in PySCF, of the pair and its atoms (2 atoms): 58 s on 16 vCPUs (AMD EPYC)."]}